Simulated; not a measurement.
{"formula": "TlSn2Br5", "space_group": "I4/mcm", "property": "Seebeck coefficient against doping and temperature", "of": {"carriers": "holes"}, "method": {"name": "Boltzmann equation at a constant relaxation time, on HSE06's bands with spin–orbit coupling, as our own script fitted them to its levels and r²SCAN's", "program": "The DFT code and BoltzTraP2 26.3.1", "known_error": "In our only tests with gaps over 1 eV in r²SCAN, on three oxides and TiCoSb, whose gaps reach 2.2 eV, it fell short of all 14 measured coefficients, typically by a third."}, "notes": ["BoltzTraP2 interpolated the bands from 202 k-points that symmetry leaves distinct, and misses further points near the edges by about 1 meV.", "Each mass is that of one parabolic band with as many holes and the same conductivity or Seebeck coefficient.", "The values without an axis are for grains of all orientations side by side.", "While one sign of carrier conducts, the coefficient depends on how the relaxation time changes with energy, and not on its length. The second set of values has scattering in proportion to the density of states, which in doped crystals missed measurements by more, nearly always falling short, and sometimes had the wrong sign.", "The highest power factor is sought among the dopings of 10¹⁷ to 10²¹ per cm³ that give the coefficient the carriers' own sign, and leave the Fermi level within 0.5 eV of the gap.", "Doping only moves the Fermi level in the static crystal's bands, which is crude at 10²¹ per cm³. Phonon drag and polarons are left out, and whether the crystal can be so doped or so heated isn't calculated.", "The remaining notes are on the crystal's structure and ground state.", "Without spin–orbit coupling, the gap in r²SCAN+rVV10 of a halide of Tl or Pb is typically about 10% too narrow."], "structure": {"cell": {"a": 8.291, "c": 14.249}, "sites": [["Tl", "4a", 0, 0, 0.25], ["Sn", "8h", 0.1749, 0.6749, 0], ["Br", "4c", 0, 0, 0], ["Br", "16l", 0.1604, 0.6604, 0.3606]], "relaxed_in": "r²SCAN+rVV10", "starting_structure": "a calculated one from the Materials Project"}, "values": {"net_doping_per_cm3": [1e+18, 1e+19, 1e+20, 1e+21], "seebeck_coefficient_microvolt_per_K": {"300 K": [667, 469, 271, 86], "600 K": [733, 534, 336, 144], "900 K": [771, 572, 374, 179]}, "seebeck_coefficient_with_scattering_by_density_of_states_microvolt_per_K": {"300 K": [645, 447, 250, 55], "600 K": [707, 509, 311, 119], "900 K": [756, 557, 360, 170]}, "seebeck_coefficient_by_axis_microvolt_per_K": {"a": {"300 K": [665, 467, 269, 86], "600 K": [734, 535, 338, 147], "900 K": [774, 575, 377, 183]}, "c": {"300 K": [671, 473, 274, 85], "600 K": [731, 533, 334, 140], "900 K": [766, 567, 369, 172]}}, "conductivity_over_relaxation_time_1e18_per_ohm_m_s": {"300 K": [0.018, 0.18, 1.8, 15], "600 K": [0.014, 0.14, 1.4, 12], "900 K": [0.011, 0.11, 1.1, 9.7]}, "conductivity_over_relaxation_time_by_axis_1e18_per_ohm_m_s": {"a": {"300 K": [0.018, 0.18, 1.7, 14], "600 K": [0.013, 0.13, 1.3, 11], "900 K": [0.011, 0.11, 1.1, 9.5]}, "c": {"300 K": [0.02, 0.2, 1.9, 17], "600 K": [0.015, 0.15, 1.5, 13], "900 K": [0.012, 0.12, 1.2, 10]}}, "fermi_level_below_the_valence_band_top_eV": {"300 K": [-0.15, -0.09, -0.03, 0.07], "600 K": [-0.34, -0.23, -0.1, 0.04], "900 K": [-0.56, -0.38, -0.2, 0.0]}, "conductivity_mass_in_electron_masses": {"300 K": [1.5, 1.5, 1.6, 1.9], "600 K": [2.0, 2.0, 2.1, 2.4], "900 K": [2.6, 2.6, 2.6, 2.9]}, "seebeck_mass_in_electron_masses": {"300 K": [3.8, 3.8, 3.7, 3.0], "600 K": [3.2, 3.2, 3.2, 2.9], "900 K": [2.9, 2.9, 2.8, 2.7]}, "highest_power_factor_over_relaxation_time_1e10_W_per_m_K2_s": {"300 K": 17, "600 K": 26, "900 K": 31}, "doping_at_that_power_factor_per_cm3": {"300 K": 3e+20, "600 K": 6e+20, "900 K": 9e+20}, "seebeck_coefficient_at_that_power_factor_microvolt_per_K": {"300 K": 177, "600 K": 181, "900 K": 186}, "gap_of_these_bands_eV": 2.92}, "ground_state": {"method": "r²SCAN+rVV10", "program": "dft", "energy_above_hull_meV_per_atom": 0, "magnetic_order": "none"}, "notes_on_the_results": {"notes": ["The bands are r²SCAN's, corrected by a fit to HSE06's own levels at 34 k-points. Near the edges the fit misses a point that is left out of it by about 1 meV, on average.", "The bands have a gap of 2.92 eV, against a gap of 2.47 eV in r²SCAN with spin–orbit coupling.", "Within 0.3 eV of their top, the valence bands have maxima at a point near k = (0.65, 0.18, 0) (one valley), at the zone-boundary point k = (0.5, 0.5, 0) (2 valleys, 0.12 eV lower), at a point near k = (0.3, 0, 1) (4 valleys, 0.13 eV lower) and at a point near k = (0.22, 0.22, 1) (4 valleys, 0.29 eV lower). Here k is in the reciprocal axes of the conventional cell. Valleys with a barrier of under 15 meV between them count as one."]}, "run_times": {"this_property": ["r²SCAN single point, 2 runs (16 atoms): 7 s (3×3×3 k-mesh) and 11 s (75 k-points) on 4 vCPUs (AMD EPYC).", "r²SCAN single point with band energies (16 atoms, 3×3×3 k-mesh, bands at 38 k-points): 9 s on 16 vCPUs (AMD EPYC).", "r²SCAN single point with band energies (16 atoms, 3×3×3 k-mesh, bands at 20 k-points): 12 s on 4 vCPUs (AMD EPYC).", "r²SCAN+SOC single point with band energies, 7 runs (16 atoms, 3×3×3 k-mesh): from 8 s (bands at 4 k-points) to 75 s (bands at 65 k-points) on 16 vCPUs, summing to 4.0 min.", "Gaussian-process model of a hybrid's correction to the bands, 3 runs: 1 to 2 s each on 4 vCPUs (AMD EPYC), summing to 5 s.", "HSE06+SOC single point with band energies, 2 runs (16 atoms, 2×2×2 k-mesh, light settings): 77 s (bands at 12 k-points) and 1.7 min (bands at 18 k-points) on 32 vCPUs (AMD EPYC).", "BoltzTraP2, band interpolation and Boltzmann transport (16 atoms, 14 bands, 202 irreducible k-points): 4 s on 4 vCPUs (AMD EPYC).", "BoltzTraP2, band interpolation and search for valleys (16 atoms, 14 bands, 202 irreducible k-points): 2 s on 4 vCPUs (AMD EPYC).", "Together these used 2.8 vCPU-hours."]}}